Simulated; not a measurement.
{"formula": "ZnAl2S4", "space_group": "Fd-3m", "property": "orbital make-up of the electronic states", "method": {"name": "r²SCAN, with Löwdin's projections of the states", "program": "our DFT code", "known_error": "In our tests on 61 crystals, our DFT code and VASP agreed within 0.05 eV on a centre and 1 point on a share nine times in ten, but another choice of orbitals often changes a share by 10 to 60% of itself, and typically moves a centre by 0.1 eV, or by 0.3 for an early metal's d and 0.7 for a metal's p."}, "notes": ["Our DFT code projects the states on free atoms' orbitals, made orthogonal by Löwdin's method, and our own script averages over energy, so counts and shares are approximate.", "A shell's centre is the mean energy of the middle 80% of its filled states, over all its element's atoms, and its marks are the means around their 10% and 90% points. Its count includes its share of the bonds, so a formally empty shell has one too.", "In our tests against measurement (in arXiv:1505.05245 and arXiv:2007.11150), r²SCAN put the d states of Zn and Cd 1.6 to 3.2 eV too high.", "Energies are from the valence-band top, and states are counted down to −17 eV. A shell may have gaps between its marks, so its centre is a mean and needn't be a level. Weight in a distant band can pull a mark far out, and the centre too.", "The shares of the highest filled and the lowest empty state are means over any states that are degenerate with them. Those within 0.3 eV can differ, since a flatter band nearby can outweigh that state.", "The remaining notes are on the crystal's structure and ground state.", "The gap in r²SCAN is typically 20 to 30% too narrow, by our tests."], "caution": "Some of these results are doubtful; see the notes after them.", "values": {"filled_shells": {"Zn 3d": {"electrons_per_atom": 10.0, "centre_eV": -6.14, "lower_mark_eV": -6.5, "upper_mark_eV": -5.1}, "Al 3p": {"electrons_per_atom": 1.7, "centre_eV": null, "lower_mark_eV": null, "upper_mark_eV": -1.5}, "S 3p": {"electrons_per_atom": 4.9, "centre_eV": -2.44, "lower_mark_eV": -5.5, "upper_mark_eV": -0.5}}, "shares_within_0.3_eV_of_the_valence_band_top_percent": {"S 3p": 92, "Al 3p": 4, "Zn 3d": 2, "the rest": 2}, "shares_within_0.3_eV_of_the_conduction_band_bottom_percent": {"S 3p": 23, "Al 3p": 2, "the rest": 75}, "shares_of_the_highest_filled_state_percent": {"S 3p": 91, "Al 3p": 5, "Zn 3d": 2, "the rest": 2}, "shares_of_the_lowest_empty_state_percent": {"S 3p": 24, "the rest": 75}}, "structure": {"origin_choice": 2, "cell": {"a": 10.016}, "sites": [["Zn", "8a", 0.125, 0.125, 0.125], ["Al", "16d", 0.5, 0.5, 0.5], ["S", "32e", 0.2593, 0.2593, 0.2593]], "relaxed_in": "r²SCAN", "starting_structure": "a measured one from the Crystallography Open Database"}, "ground_state": {"method": "r²SCAN", "program": "our DFT code", "energy_above_hull_meV_per_atom": 0, "magnetic_order": "none"}, "notes_on_the_results": {"notes": ["Part of Al 3p lies far down, among the s bands, which pull its lower mark down to −13.1 eV, and can pull its centre too, which comes out at −6.67 eV, so neither is given as a value.", "The rest of the states lies in shells that aren't named, such as most elements' outer s, or in no orbital, as between the atoms. At the conduction-band bottom it is so large that the named shells are a poor description. Most metals' empty p shells aren't projected on, so their neighbours' counts and shares take in part of that weight."]}, "run_times": {"this_property": ["Our DFT code, r²SCAN single point with density of states (14 atoms, 5×5×5 k-mesh, 10×10×10 k-mesh for the density of states): 6 s on 16 vCPUs (AMD EPYC)."]}}